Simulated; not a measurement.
{"formula": "Ti4V3", "space_group": "P2_1/m", "property": "plasma frequency and Fermi velocity", "method": {"name": "r²SCAN", "program": "The DFT code and BoltzTraP2 26.3.1", "known_error": "In our tests on 28 metals, its plasma frequencies missed the measured ones by 13% in the median and were mostly too high, most of all in the magnets Fe and FeSn, at 1.7 and 2.6 times the measured."}, "notes": ["BoltzTraP2 interpolated the bands from 672 irreducible k-points. The sums over the Fermi surface are at 300 K, without spin–orbit coupling. The plasma frequency is Drude's, unscreened. All electrons are taken to have one mean free path λ, which isn't calculated. Correlations that make electrons heavier are left out.", "These are the figures of the magnetic order that is given, and can change much with that order.", "The remaining notes are on the crystal's structure and ground state.", "r²SCAN can give a metal moments that are too large, or that the real one lacks, and can choose the wrong order.", "r²SCAN's large moments on V made several metals' volumes over 5% too large in our tests."], "values": {"plasma_frequency_eV": 2.3, "rms_fermi_velocity_1e5_m_per_s": 1.95, "resistivity_times_mean_free_path_1e-16_ohm_m2": 20.1, "lowest_plasma_frequency_eV": 2.1, "highest_plasma_frequency_eV": 2.56, "resistivity_times_mean_free_path_along_best_axis_1e-16_ohm_m2": 17.9, "resistivity_times_mean_free_path_along_worst_axis_1e-16_ohm_m2": 22.5}, "structure": {"cell": {"a": 6.978, "b": 4.491, "c": 7.824, "beta": 112.18}, "sites": [["Ti", "2e", -0.0003, 0.25, 0.2529], ["Ti", "2e", 0.1752, 0.25, 0.973], ["Ti", "2e", 0.2885, 0.25, 0.6713], ["Ti", "2e", 0.7259, 0.25, 0.8126], ["V", "2e", 0.427, 0.25, 0.3916], ["V", "2e", 0.5818, 0.25, 0.1089], ["V", "2e", 0.8567, 0.25, 0.5326]], "relaxed_in": "r²SCAN", "starting_structure": "a calculated one from the Open Quantum Materials Database"}, "ground_state": {"method": "r²SCAN", "program": "dft", "energy_above_hull_meV_per_atom": 8, "magnetic_order": "antiferromagnetic"}, "notes_on_the_results": {"notes": ["The plasma frequency is 2.56 eV at 9° from the normal to the bc plane, 2.23 at 9° from c and 2.10 along b, with a root mean square of 2.30. On their own k-mesh, these sums have 0.86 states per eV and atom at the Fermi level.", "The resistivity times λ is 17.9 × 10⁻¹⁶ Ω m² at 5° from [101], 20.6 at 2° from [10−1] and 22.5 along b, with a harmonic mean of 20.1."]}, "run_times": {"this_property": ["r²SCAN single point with band energies, 6 runs (14 atoms, 384 k-points, spin-polarised): from 64 s (bands at 100 k-points) to 2.5 min (bands at 320 k-points) on 16 vCPUs (AMD EPYC), summing to 11 min.", "BoltzTraP2, band interpolation and Boltzmann transport, 3 runs (14 atoms, 22 bands): from 5 s (100 irreducible k-points) to 7 s (672 irreducible k-points) on 4 vCPUs (Intel Xeon), summing to 18 s.", "Together these used 3.0 vCPU-hours."]}}